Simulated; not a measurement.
{"formula": "Ba3Al(BO3)3", "space_group": "R-3", "property": "point defect", "of": {"defect": "N on O's site", "site": ["O", "18f", 0.0268, 0.8914, 0.1315]}, "method": {"name": "HSE06 supercell at one k-point, with the atoms held where r²SCAN left them after a search in PBEsol, and corrected for its size", "program": "VASP 6.6.1, with our DFT code for the band gap and the permittivities, and pydefect 0.10.1 for the correction"}, "notes": ["Only the nearest neighbours are listed, so longer bonds may be left out.", "The remaining notes are on the crystal's structure and ground state.", "The gap in r²SCAN is typically 20 to 30% too narrow, by our tests."], "caution": "Some of these results are doubtful; see the notes after them.", "values": {"host_band_gap_eV": 6.34, "stable_charges": [1, 0, -1], "transition_levels": [{"charges": "+1/0", "above_valence_band_eV": 0.62, "below_conduction_band_eV": 5.72}, {"charges": "0/-1", "above_valence_band_eV": 2.61, "below_conduction_band_eV": 3.73}]}, "structure": {"cell": {"a": 12.593, "c": 9.005}, "sites": [["Ba", "18f", 0.0377, 0.4717, 0.3012], ["Al", "3a", 0, 0, 0], ["Al", "3b", 0, 0, 0.5], ["B", "18f", 0.051, 0.173, 0.2333], ["O", "18f", 0.0153, 0.2562, 0.1935], ["O", "18f", 0.0268, 0.8914, 0.1315], ["O", "18f", 0.044, 0.1422, 0.3821]], "relaxed_in": "r²SCAN", "starting_structure": "a guess, made by putting other elements into another crystal's structure, and relaxing or resizing it with learned potentials"}, "ground_state": {"method": "r²SCAN", "program": "our DFT code", "energy_above_hull_meV_per_atom": 2, "magnetic_order": "none"}, "notes_on_the_results": {"notes": ["Charges from +1 to −1 were calculated, in a supercell of 128 atoms whose images lie 12.6 Å apart. There, at one mean-value k-point, away from Γ, VASP relaxed eleven defect structures with PBEsol, and then, with r²SCAN, the best at each charge that the defect held. A relaxation stops, often at its first step in the second functional, once it is predicted to gain under 4 meV more in the first or 8 meV in the second, and that gain is counted. One that runs out of steps may have up to 50 meV left. The size correction (after Kumagai and Oba) uses a static permittivity of 10.1 to 10.5 by axis. Of three sites it is on the one that is lowest at a charge of −1, by 0.45 and 0.57 eV in PBEsol. Its other charges were started only there, and on another site its levels may differ.", "VASP then ran HSE06 on three of the defect's structures and on the perfect cell, with the atoms held. Those are the states that were stable in r²SCAN or might become so, and the hybrid hasn't tested any other charge. The valence-band top is the perfect cell's highest level, moved by r²SCAN's step from its k-point to the true top, and the gap of 6.3 eV is HSE06's by our DFT code.", "As the Fermi level rises through the gap, the defect's charge goes from +1 to 0, then −1. (+1/0) lies 0.62 eV above the valence-band top and 5.72 eV below the conduction-band bottom. (0/−1) lies 2.61 eV above the valence-band top and 3.73 eV below the conduction-band bottom.", "Counting from the valence-band top, the study from r²SCAN's energies, in the same gap, has (+1/0) at 0.56 eV; (0/−1) at 2.71 eV.", "At a charge of −1, it has 2 B at 1.44 to 1.66 Å and 1 Al at 1.99 Å, where O had 1 B at 1.39 Å and 1 Al at 1.96 Å, and lies 0.4 Å off the site. At a charge of 0, with one unpaired electron and 76% of the atoms' spin on one N, it has 1 B at 1.45 Å and 1 Al at 2.01 Å, where O had 1 B at 1.39 Å and 1 Al at 1.96 Å. At a charge of +1, it has 1 B at 1.40 Å and 1 Al at 2.05 Å, where O had 1 B at 1.39 Å and 1 Al at 1.96 Å.", "In the study in r²SCAN, the last hole at a charge of +1 is bound hardly more deeply, if at all, than one that traps itself in the perfect crystal, which gains 0.76 eV with its self-interaction avoided. So it may belong or pass to the host, and that charge may not be stable. HSE06 often makes so wide a gap too narrow, by a few tenths of an eV or, in the widest, by over 2 eV, so levels may lie further from one edge or both than is given, and one just inside the true gap may be missed."], "on_the_method": {"known_error": "Only two deep acceptors' levels were checked, which were 0.06 and 0.13 eV deeper than measured."}}, "run_times": {"this_property": ["Our DFT code, r²SCAN single point (32 atoms, 3×3×3 k-mesh): 16 s on 4 vCPUs (AMD EPYC).", "Our DFT code, HSE06 single point with band energies (32 atoms, 3×3×3 k-mesh, bands at 1 k-point): 84 s on 16 vCPUs (AMD EPYC).", "Our DFT code, r²SCAN single point with band energies (32 atoms, 54 k-points, bands at 4 k-points): 10 s on 16 vCPUs (AMD EPYC).", "Our DFT code, r²SCAN DFPT Γ-point phonons, permittivity and Born charges with their ground state (32 atoms, 3×3×3 k-mesh, further k-points of its own for the field's response): 43 s on 16 vCPUs (AMD EPYC).", "pydefect, finite-size charge corrections, 12 runs: 2 to 3 s each on 4 vCPUs (AMD EPYC), summing to 26 s.", "Its runs, timed or not, include those on the perfect crystal, and the semilocal search for the defect's structures."]}}